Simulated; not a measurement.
{"formula": "Li3Pu3VS8", "space_group": "R-3m", "property": "plasma frequency and Fermi velocity", "method": {"name": "r²SCAN", "program": "The DFT code and BoltzTraP2 26.3.1", "known_error": "In our tests on 28 metals, its plasma frequencies missed the measured ones by 13% in the median and were mostly too high, most of all in the magnets Fe and FeSn, at 1.7 and 2.6 times the measured."}, "notes": ["BoltzTraP2 interpolated the bands from 189 irreducible k-points. The sums over the Fermi surface are at 300 K, without spin–orbit coupling. The plasma frequency is Drude's, unscreened. All electrons are taken to have one mean free path λ, which isn't calculated. Correlations that make electrons heavier are left out.", "In reality an actinide's 5f bands are much changed by spin–orbit coupling and by correlation, which are left out, so these figures are only a rough guide wherever those bands reach the Fermi level.", "These are the figures of the magnetic order that is given, and can change much with that order.", "The remaining notes are on the crystal's structure and ground state.", "A partly filled 5f shell has several states in r²SCAN, and a calculation can end in one that is up to 0.1 eV per atom above the lowest, with another gap and another ranking of the magnetic orders.", "r²SCAN puts the filled 5f levels of plutonium too high and the empty ones too low, which can close a gap, and then makes its magnetic order unreliable.", "Without a U, r²SCAN can turn an insulating sulfide or selenide with moments into a metal, as r²SCAN did GaV₄S₈ in our tests, though most such metals had no gap in HSE06 either.", "r²SCAN can give a metal moments that are too large, or that the real one lacks, and can choose the wrong order."], "caution": "Some of these results are doubtful; see the notes after them.", "values": {"plasma_frequency_eV": 0.31, "rms_fermi_velocity_1e5_m_per_s": 0.43, "resistivity_times_mean_free_path_1e-16_ohm_m2": 277, "lowest_plasma_frequency_eV": 0.09, "highest_plasma_frequency_eV": 0.38, "resistivity_times_mean_free_path_along_best_axis_1e-16_ohm_m2": 198, "resistivity_times_mean_free_path_along_worst_axis_1e-16_ohm_m2": null, "spin_polarisation_of_current_percent": 100}, "structure": {"cell": {"a": 7.807, "c": 18.238}, "sites": [["Li", "9d", 0.5, 0, 0.5], ["Pu", "9e", 0.5, 0, 0], ["V", "3a", 0, 0, 0], ["S", "6c", 0, 0, 0.2475], ["S", "18h", 0.1523, 0.8477, 0.0773]], "relaxed_in": "r²SCAN", "starting_structure": "a calculated one from the Alexandria database"}, "ground_state": {"method": "r²SCAN", "program": "dft", "energy_above_hull_meV_per_atom": 29, "magnetic_order": "ferromagnetic", "kind_of_order_is_decided_in_this_method": false}, "notes_on_the_results": {"notes": ["The plasma frequency is 0.38 eV in the ab plane and 0.09 along c, with a root mean square of 0.31.", "The resistivity times λ is 198 × 10⁻¹⁶ Ω m² in the ab plane and 1300 along c, with a harmonic mean of 277. A product of over 999 isn't given as a value, since it is only rough, and the k-mesh's noise can make it far too low.", "The mean plasma frequency is 0.31 eV for the majority spin and 0.00 eV for the minority spin, which add in squares. In these sums the two spins have 0.44 and 0.00 states per eV and atom. With one relaxation time, the current's spin polarisation is 100%, in favour of the majority spin.", "A plasma frequency under 0.2 eV may be mostly the k-mesh's noise.", "The remaining notes are on the crystal's structure and ground state.", "The ground state's moments on plutonium are the spins alone, without the orbital moments that spin–orbit coupling brings. The real moments on plutonium, and their order, may be quite different, or they may vanish.", "The magnetic order is undecided, since the lowest states are too close to rank with confidence.", "The V ions lie on a symmetry axis and, by a rough count from the net moment, may have their d level partly filled, and no run started from a Jahn–Teller distortion that alternates from ion to ion. So r²SCAN could have missed a gap that needs such a distortion, or an order of the orbitals or charges.", "Spin–orbit coupling takes the ground state's density of states at the Fermi level from 0.49 to 0.61 per eV per atom."]}, "run_times": {"this_property": ["r²SCAN single point with band energies, 5 runs (15 atoms, 400 k-points, spin-polarised): from 80 s (bands at 32 k-points) to 2.4 min (bands at 320 k-points) on 16 vCPUs (Intel Xeon), summing to 9.6 min.", "BoltzTraP2, band interpolation and Boltzmann transport, 3 runs (15 atoms, 8 bands): from 3 s (32 irreducible k-points) to 3 s (189 irreducible k-points) on 4 vCPUs (AMD EPYC), summing to 9 s.", "Together these used 2.6 vCPU-hours."]}}